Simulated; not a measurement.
{"material": "Y on InAlP₂(001)", "family": "semiconductors under one contact", "design": {"semiconductor": "InAlP2", "face": "(001)", "contact": "Y"}, "name": "Y on InAlP₂(001)", "semiconductor": "InAlP2", "semiconductor_face": "(001)", "contact": "Y", "contact_structure": "hcp", "contact_space_group": "P6_3/mmc", "spin": "none, so any magnetic order is left out", "terminating_element": null, "segregated_element": null, "method": "Periodic cells of alternating semiconductor and contact, each with two interfaces and its own orientation of the contact, which takes the strain. The learned potential PET-MAD chose each cell's endings and arrangement. Our DFT code then relaxed all but the semiconductor's middle in r²SCAN (PAW, 480 eV). A barrier joins r²SCAN's Fermi level to the bulk's HSE06 band edges through the electrostatic potential in that middle, with spin–orbit coupling in the valence edge. It and the interface energy are means of the cell's two interfaces. The interface energy is against the bulk semiconductor and the strained contact, whose strain energy is the learned potential's, at the chemical potentials given, which are in the middle of any range that is left free, and against the pure element for any added atoms. That with no reservoir has each cell at the potentials that favour it least, of those that the two crystals allow with the difference between the two mixed elements held as given. A relaxation has settled once its forces are under 0.12 eV/Å and the next step promises under 0.03 eV, or once they are under 0.35 eV/Å and two steps have gained under 0.03 eV.", "check_against_measurements": {"summary": "The calculated electron barriers were compared with 84 published values, for cleanly laid metals and a few silicides on 16 semiconductors, and their difference between two semiconductors under one contact was 0.42 eV off (root mean square), or 0.38 eV without two partly finished cases. Diamond, SiC, GaN and ZnO were then set aside, as their barriers had been 0.6 to 1.2 eV off in separate checks of changing the contact, and on the other eleven it was 0.30 eV off, against 0.58 eV for predicting none, with barriers that were 0.16 eV too low on average, and nearly 0.4 eV on ZnS, ZnTe and CdTe. The difference between two contacts on one III–V crystal was worse than predicting none, and so was that between two nitrides or other such compounds on Si or Ge. On Ge, counting a later comparison, six of the seven contacts that were calculated under 0.35 eV measure 0.49 to 0.60. The ordered alloys, InAs, GaSb, AlSb, AlP, BP, BAs, BeTe, CdSe, the polar faces of CdS, compound contacts on any of these but Si and Ge, hole barriers, interface energies and the effect of changing the face are unchecked.", "properties": {"electron barrier": {"bar": "missed, with an error in a change of 0.42 eV, against a bar of 0.40 and 1.50 for predicting no change, once two partly finished cases are counted", "least_change_taken_as_resolved": "0.45 eV"}}, "failed": {"a barrier's change between two contacts on one III–V crystal": "an error in a change of 0.22 eV, against a bar of 0.40 and 0.17 for predicting no change", "a barrier's change between two nitrides or other such compounds on Si or Ge": "an error in a change of 0.36 eV, against a bar of 0.40 and 0.26 for predicting no change"}}, "notes": ["every interface is clean and at 0 K; the search lets the outer 3 to 4 Å of each crystal mix, which for a reactive metal can take up most or all of the contact, as that may be only 11 Å thick", "the search is short and can miss the lowest arrangement, and the barriers have no image lowering or band bending", "the k-mesh is shifted to leave out the zone's centre, so states at a band's very edge aren't sampled; a negative barrier means that the Fermi level lies in the band, and its size is rough", "VASP supplied the band edges' small steps from the k-mesh to the true extrema, and the spin–orbit shift", "the two mixed elements' chemical potentials differ as the energies of formation of InP and AlP do, or as nearly as the contact allows", "InAlP₂ is an ordered crystal, which stands for the alloy with equal parts"], "caution": "Some of these results are doubtful; see the notes after them.", "electron_barrier_eV": 0.99, "hole_barrier_eV": 1.24, "hse06_band_gap_eV": 2.23, "interface_energy_J_per_m2": null, "interface_energy_with_no_reservoir_J_per_m2": null, "values_are": "means over the cells", "cells_without_a_result": 0, "barrier_standard_error_eV": 0.14, "barrier_standard_error_is": "from the 0.14 eV by which such a contact's cells usually scatter", "chemical_potentials_against_the_elements_eV": {"In": -0.36, "Al": -1.1, "P": -0.36, "Y": 0.0}, "cells": [{"contact_face": "(10-10)", "contact_strains_percent": [2.7, -0.4], "area_angstrom2": 64.4, "formula": "Al16In16P38Y25", "electron_barrier_eV": 0.99, "hole_barrier_eV": 1.24, "interface_energy_J_per_m2": null, "rough_electron_barriers_at_the_semiconductors_upper_and_lower_faces_from_the_field_in_its_middle_eV": [1.1, 0.88], "depth_of_the_deepest_atom_whose_bonding_differs_from_the_bulks_angstrom": 4.1, "k_mesh": [6, 2, 1], "largest_force_eV_per_angstrom": 0.031, "relaxation_settled": true, "thickest_mixed_layer_angstrom": 4.2, "contact_atoms": 25, "contact_atoms_over_3.6_angstrom_from_the_semiconductors": 6, "structure_from_the_learned_potential": {"lattice_angstrom": [[4.012, 4.012, 0.0], [-8.024, 8.024, 0.0], [2.017, -5.337, 36.284]], "species": ["Y", "Y", "Y", "Y", "Y", "Y", "P", "P", "P", "P", "P", "Y", "Y", "Y", "In", "In", "Y", "In", "In", "P", "P", "P", "P", "Al", "Al", "Al", "Al", "P", "P", "P", "P", "In", "In", "In", "In", "P", "P", "P", "P", "Al", "Al", "Al", "Al", "P", "P", "P", "P", "In", "In", "In", "In", "P", "P", "P", "P", "Al", "Al", "Al", "Al", "P", "P", "P", "P", "In", "In", "In", "In", "P", "P", "P", "Y", "Al", "Al", "Al", "Y", "P", "P", "Y", "P", "Al", "P", "P", "Y", "Y", "P", "Y", "Y", "Y", "Y", "Y", "Y", "Y", "Y", "Y", "Y"], "cartesian_positions_angstrom": [[2.671, 3.37, -15.718], [-2.636, 8.681, -15.72], [0.011, 6.038, -15.662], [-6.003, 8.034, -13.98], [-0.586, 2.618, -13.938], [-3.405, 5.431, -13.925], [-3.995, 10.036, -13.802], [-1.329, 7.355, -13.721], [1.349, 4.704, -13.729], [0.743, 1.2, -11.866], [-4.73, 6.844, -11.857], [-2.626, 8.759, -11.815], [2.649, 3.298, -11.826], [-0.006, 6.013, -11.736], [-3.362, 4.866, -10.658], [-0.648, 3.142, -10.659], [-6.013, 8.03, -9.646], [-1.918, 7.018, -9.356], [1.913, 5.002, -9.355], [-4.008, 10.037, -8.8], [-4.169, 6.074, -8.306], [0.153, 1.957, -8.309], [0.003, 6.021, -8.065], [-4.087, 11.92, -7.094], [-3.929, 8.15, -7.094], [-3.978, 4.112, -6.917], [-0.028, 3.921, -6.916], [-2.014, 8.052, -5.692], [-6.015, 8.024, -5.799], [2.02, 3.982, -5.691], [-2.004, 4.012, -5.637], [-2.006, 6.018, -4.14], [-2.006, 10.03, -4.14], [2.006, 2.006, -4.14], [2.006, 6.018, -4.14], [0.0, 6.018, -2.588], [-4.012, 6.018, -2.588], [-4.012, 10.03, -2.588], [0.0, 2.006, -2.588], [0.0, 8.024, -1.294], [-4.012, 8.024, -1.294], [0.0, 0.0, -1.294], [0.0, 4.012, -1.294], [-2.006, 8.024, 0.0], [-6.018, 8.024, 0.0], [2.006, 4.012, 0.0], [-2.006, 4.012, 0.0], [-2.006, 6.018, 1.552], [-2.006, 10.03, 1.552], [2.006, 2.006, 1.552], [2.006, 6.018, 1.552], [0.0, 6.018, 3.104], [-4.012, 6.018, 3.104], [-4.012, 10.03, 3.104], [0.0, 2.006, 3.104], [0.0, 8.024, 4.398], [-4.012, 8.024, 4.398], [0.0, 0.0, 4.398], [0.0, 4.012, 4.398], [-2.034, 7.979, 5.725], [-6.012, 8.122, 5.729], [2.045, 4.107, 5.716], [-2.011, 3.883, 5.655], [-2.284, 10.049, 7.141], [1.593, 2.229, 7.335], [-1.978, 5.869, 7.156], [-1.731, 2.041, 7.444], [-4.134, 5.728, 8.599], [0.053, 5.536, 8.759], [-3.819, 10.441, 9.238], [-5.708, 8.333, 9.596], [-0.344, 7.63, 9.759], [-0.593, 3.377, 9.71], [-2.76, 6.504, 10.406], [2.773, 3.974, 11.268], [0.715, 2.027, 11.243], [-2.311, 4.335, 11.294], [-2.506, 9.315, 11.588], [-4.519, 7.324, 11.822], [0.008, 6.856, 12.266], [1.377, 5.284, 13.311], [-3.985, 10.766, 13.378], [-0.67, 3.328, 13.396], [-6.017, 8.792, 13.557], [-1.314, 8.051, 13.728], [-3.253, 5.955, 13.84], [2.706, 4.033, 15.382], [-2.723, 9.481, 15.479], [0.122, 6.582, 15.476], [0.686, 2.037, 17.298], [-1.979, 4.692, 17.369], [-4.671, 7.405, 17.377], [1.369, 5.364, 18.661], [-1.328, 8.064, 18.637], [-4.005, 10.744, 18.653]]}, "structure_relaxed_in_r2scan": {"lattice_angstrom": [[4.012, 4.012, 0.0], [-8.024, 8.024, 0.0], [2.056, -5.295, 36.24]], "species": ["Y", "Y", "Y", "Y", "Y", "Y", "P", "P", "P", "P", "P", "Y", "Y", "Y", "In", "In", "Y", "In", "In", "P", "P", "P", "P", "Al", "Al", "Al", "Al", "P", "P", "P", "P", "In", "In", "In", "In", "P", "P", "P", "P", "Al", "Al", "Al", "Al", "P", "P", "P", "P", "In", "In", "In", "In", "P", "P", "P", "P", "Al", "Al", "Al", "Al", "P", "P", "P", "P", "In", "In", "In", "In", "P", "P", "P", "Y", "Al", "Al", "Al", "Y", "P", "P", "Y", "P", "Al", "P", "P", "Y", "Y", "P", "Y", "Y", "Y", "Y", "Y", "Y", "Y", "Y", "Y", "Y"], "cartesian_positions_angstrom": [[2.657, 3.373, -15.742], [-2.627, 8.672, -15.742], [0.01, 6.04, -15.66], [-6.006, 8.03, -13.987], [-0.588, 2.613, -13.962], [-3.402, 5.433, -13.938], [-4.0, 10.037, -13.809], [-1.335, 7.366, -13.686], [1.355, 4.692, -13.697], [0.766, 1.219, -11.876], [-4.762, 6.824, -11.867], [-2.667, 8.755, -11.806], [2.683, 3.3, -11.816], [0.01, 6.023, -11.71], [-3.342, 4.915, -10.661], [-0.666, 3.118, -10.674], [-6.014, 8.034, -9.676], [-1.925, 7.04, -9.326], [1.932, 5.005, -9.328], [-4.008, 10.037, -8.849], [-4.182, 6.055, -8.309], [0.174, 1.978, -8.312], [0.003, 6.021, -8.06], [-4.077, 11.948, -7.101], [-3.941, 8.121, -7.101], [-3.986, 4.104, -6.918], [-0.021, 3.927, -6.919], [-2.022, 8.051, -5.686], [-6.015, 8.024, -5.791], [2.026, 3.985, -5.686], [-2.004, 4.012, -5.64], [-2.006, 6.018, -4.14], [-2.006, 10.03, -4.14], [2.006, 2.006, -4.14], [2.006, 6.018, -4.14], [0.0, 6.018, -2.588], [-4.012, 6.018, -2.588], [-4.012, 10.03, -2.588], [0.0, 2.006, -2.588], [0.0, 8.024, -1.294], [-4.012, 8.024, -1.294], [0.0, 0.0, -1.294], [0.0, 4.012, -1.294], [-2.006, 8.024, 0.0], [-6.018, 8.024, 0.0], [2.006, 4.012, 0.0], [-2.006, 4.012, 0.0], [-2.006, 6.018, 1.552], [-2.006, 10.03, 1.552], [2.006, 2.006, 1.552], [2.006, 6.018, 1.552], [0.0, 6.018, 3.104], [-4.012, 6.018, 3.104], [-4.012, 10.03, 3.104], [0.0, 2.006, 3.104], [0.0, 8.024, 4.398], [-4.012, 8.024, 4.398], [0.0, 0.0, 4.398], [0.0, 4.012, 4.398], [-2.052, 7.959, 5.733], [-6.002, 8.109, 5.754], [2.047, 4.167, 5.699], [-2.013, 3.823, 5.628], [-2.275, 10.017, 7.179], [1.548, 2.29, 7.267], [-2.037, 5.803, 7.117], [-1.719, 2.06, 7.548], [-4.174, 5.471, 8.594], [0.006, 5.423, 8.642], [-3.856, 10.496, 9.238], [-5.774, 8.412, 9.5], [-0.617, 7.417, 9.716], [-0.725, 3.486, 9.859], [-2.983, 6.472, 10.329], [2.753, 4.064, 11.214], [0.719, 2.092, 11.221], [-1.963, 4.743, 11.584], [-2.505, 9.327, 11.517], [-4.585, 7.412, 11.76], [0.257, 7.17, 12.127], [1.414, 5.446, 13.243], [-3.986, 10.838, 13.3], [-0.573, 3.412, 13.528], [-6.009, 8.861, 13.564], [-1.251, 8.13, 13.66], [-3.24, 6.09, 13.805], [2.702, 4.125, 15.335], [-2.701, 9.556, 15.427], [0.159, 6.672, 15.464], [0.727, 2.071, 17.238], [-1.905, 4.71, 17.283], [-4.65, 7.473, 17.332], [1.436, 5.382, 18.649], [-1.324, 8.124, 18.62], [-3.955, 10.776, 18.648]]}}], "notes_on_the_results": {"why_null": "Values of interface_energy_J_per_m2 and interface_energy_with_no_reservoir_J_per_m2 that aren't known to be sound are left out.", "notes": ["in cell 1 the two interfaces together are rich in the semiconductor's anions, as the search could choose among a face's endings and add atoms; a real contact with fewer to draw on could have another barrier", "in its cell the two crystals have mixed, so the interface isn't abrupt: the barrier there is that of the mixed layer found, and not of the contact's own crystal and face, and the interface energy includes the heat of that reaction, as far as this thin cell and short search let it go", "the search could add or remove atoms at the chemical potentials given, as if from a reservoir", "along (001) this ordered alloy is a stack of pure planes, and the search tried only three of each face's four endings, so which parent compound's layer meets the contact, and a surplus of up to a plane, may come from that limit or from only a slight preference"]}, "run_times": ["structure search with the learned potential PET-MAD, 2 runs (95 to 148 atoms): 305 to 787 s each on 16 vCPUs (AMD EPYC, Intel Xeon).", "r²SCAN relaxation in our DFT code (95 atoms): 127 s on 16 vCPUs (Intel Xeon).", "r²SCAN single point in our DFT code (95 atoms): 283 s on 16 vCPUs (Intel Xeon)."]}